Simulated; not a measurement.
{"formula": "NaCa2LaSe4", "space_group": "P2/m", "property": "Bader charges", "method": {"name": "r²SCAN+rVV10, with Bader's analysis of the density", "program": "our DFT code", "known_error": "In our tests on over 100 crystals, our DFT code's and VASP's mean charges of an element differed by 0.01 e in the median, and by about 0.3 e at most, in perchlorates, where our DFT code's match a calculation with all the electrons."}, "notes": ["A Bader charge is not an oxidation state: in a salt it's usually smaller, and in an alloy it also counts how the atoms share the space.", "Our own script averages the atoms' charges, and gives any maximum of the density on a bond between two like atoms of a non-metal or metalloid to those atoms.", "The remaining notes are on the crystal's structure and ground state.", "The gap in r²SCAN+rVV10 is typically 20 to 30% too narrow, by our tests."], "structure": {"cell": {"a": 7.251, "b": 4.26, "c": 7.315, "beta": 108.8}, "sites": [["Na", "1a", 0, 0, 0], ["Ca", "1f", 0, 0.5, 0.5], ["Ca", "1g", 0.5, 0, 0.5], ["La", "1e", 0.5, 0.5, 0], ["Se", "2m", 0.2484, 0, 0.7461], ["Se", "2n", 0.2566, 0.5, 0.2578]], "relaxed_in": "r²SCAN+rVV10", "starting_structure": "a calculated one from the Alexandria database"}, "values": {"mean_charges_e": {"Na": 0.86, "Ca": 1.5, "La": 1.85, "Se": -1.43}, "mean_basin_volumes_Å3": {"Na": 9.5, "Ca": 13.9, "La": 21.9, "Se": 38.7}}, "ground_state": {"method": "r²SCAN+rVV10", "program": "our DFT code", "energy_above_hull_meV_per_atom": 21, "magnetic_order": "none"}, "run_times": {"this_property": ["Our DFT code, r²SCAN+rVV10 single point with Bader charges (8 atoms, 180 k-points): 38 s on 4 vCPUs (Intel Xeon)."]}}